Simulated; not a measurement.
{"series": "Al(CH3CH(CH2)CH3)2* + Ni(tmeda)Cl2* → Al(CH3CH(CH2)CH3)2Cl* + Ni(tmeda)Cl* (CH3CH(CH2)CH3 is isobutyl, C4H9) (tmeda is tetramethylethylenediamine, C6H16N2), on the clean faces of conductors", "what_changes": "the face", "about": "These values are gathered from the members' own records, and the series may have further members that aren't given here. A pair of members is compared in the methods that have both. The methods disagree on it if two put it in opposite orders, each by more than any stated margin, and it's otherwise too close to tell if one is within that margin. Signs are counted likewise. A percentage is null where the mean size is within the margin. Agreement between methods doesn't show that they're right.", "quantities": [{"quantity": "the reaction's energy, in eV", "methods_and_checks": ["Plane-wave PAW DFT. rev-vdW-DF2 made the structures and vibrations, from starts that learned potentials proposed, and r²SCAN+rVV10, optB88-vdW and RPBE are single points on those structures. optB88-vdW is close kin to rev-vdW-DF2, so their agreement shows little, and RPBE has no dispersion, so it binds large fragments too weakly. A star marks what is adsorbed. Each fragment is alone in its cell on a clean face, where a film that grows is crowded and rough. Energies are electronic, with no zero-point energy unless they say so. Against 9 binding energies of H, O and small molecules on Ru, Rh and Ir, derived from measurements, the mean absolute error was 0.33 eV (29% of the mean size) in rev-vdW-DF2, 0.49 (43%) in r²SCAN+rVV10, 0.33 (29%) in optB88-vdW and 0.29 (25%) in RPBE. In rev-vdW-DF2, all of them were too strong. RPBE's error is mostly that of NH₃ and two alkanes, which it binds too weakly or not at all. In rev-vdW-DF2, 7 differences between them of over 0.2 eV (0.61 on average) were 25% off, and 100% had the right sign. So rev-vdW-DF2 missed our pass mark (0.2 eV and 25%, with differences under 50% off and 85% right in sign). Trends between faces are barely tested. No measured case had a halogen, a precursor or a large ligand, or was on Mo or a compound. In all 26 whole reactions that were checked against tabulated enthalpies (of metal halides, carbonyls and RuO₄), all four methods put the way from the gaseous precursor to the film too far uphill, by a mean 1.6 to 1.9 eV a molecule (47% to 57% of the mean size). Their spread doesn't show this error, and how it's shared among the steps is unknown."], "members": [{"member": "NiAl(100)", "rev-vdW-DF2": -0.1, "r²SCAN+rVV10": -0.02, "optB88-vdW": -0.17, "RPBE": -0.07}, {"member": "NiAl(110)", "note": "Ni(tmeda)Cl2* is taken as it lands from the gas, with no full bond from its Ni to the slab. A form with one may be much lower, and may be the one in which it lands on another face.", "rev-vdW-DF2": -1.15, "r²SCAN+rVV10": -0.77, "optB88-vdW": -1.13, "RPBE": -0.74}, {"member": "Ni₂Al₃(10-11)", "rev-vdW-DF2": -0.43, "r²SCAN+rVV10": -0.35, "optB88-vdW": -0.5, "RPBE": -0.49}], "agreement": {"margin": 0.05, "all methods but RPBE": {"on_each_member's_sign": {"agree": 2, "disagree": 0, "too_close_to_tell": 1}, "on_each_pair's_order": {"agree": 3, "disagree": 0}}, "all methods": {"on_each_member's_sign": {"agree": 2, "disagree": 0, "too_close_to_tell": 1}, "on_each_pair's_order": {"agree": 3, "disagree": 0}}, "r²SCAN+rVV10 against rev-vdW-DF2": {"on_each_member's_sign": {"agree": 2, "disagree": 0, "too_close_to_tell": 1}, "on_each_pair's_order": {"agree": 3, "disagree": 0}, "mean_difference": 0.18, "mean_absolute_difference_as_percent_of_the_mean_size": 32.1, "mean_absolute_difference_in_changes_between_members_as_percent_of_their_mean_size": 28.6}, "optB88-vdW against rev-vdW-DF2": {"on_each_member's_sign": {"agree": 3, "disagree": 0}, "on_each_pair's_order": {"agree": 3, "disagree": 0}, "mean_difference": -0.04, "mean_absolute_difference_as_percent_of_the_mean_size": 9.5, "mean_absolute_difference_in_changes_between_members_as_percent_of_their_mean_size": 8.6}, "RPBE against rev-vdW-DF2": {"on_each_member's_sign": {"agree": 3, "disagree": 0}, "on_each_pair's_order": {"agree": 3, "disagree": 0}, "mean_difference": 0.127, "mean_absolute_difference_as_percent_of_the_mean_size": 29.8, "mean_absolute_difference_in_changes_between_members_as_percent_of_their_mean_size": 44.8}}}, {"quantity": "the barrier, as the rise from the reactants to the highest of them, the top and the products, in eV", "methods_and_checks": ["Plane-wave PAW DFT. rev-vdW-DF2 made the structures and vibrations, from starts that learned potentials proposed, and r²SCAN+rVV10, optB88-vdW and RPBE are single points on those structures. optB88-vdW is close kin to rev-vdW-DF2, so their agreement shows little, and RPBE has no dispersion, so it binds large fragments too weakly. A star marks what is adsorbed. Each fragment is alone in its cell on a clean face, where a film that grows is crowded and rough. Energies are electronic, with no zero-point energy unless they say so. Against 15 barriers of small molecules on Ru, Rh, Ir and NiAl, derived from measurements (three are those of functionals that match molecular beams, one of them RPBE), the mean absolute error was 0.41 eV (46% of the mean size) in rev-vdW-DF2, 0.50 (55%) in r²SCAN+rVV10, 0.35 (39%) in optB88-vdW and 0.16 (18%) in RPBE. On average rev-vdW-DF2 put the 7 from the gas 0.56 eV (77%) too low, the 5 splittings on the surface 0.29 eV (31%) too low and the 3 recombinations 0.28 eV (22%) too high. In rev-vdW-DF2, 29 differences between them of over 0.2 eV (0.87 on average) were 58% off, and 86% had the right sign. So rev-vdW-DF2 missed our pass mark (0.2 eV and 25%, with differences under 50% off and 85% right in sign). RPBE met it. Trends between faces are barely tested. No measured case had a halogen, a precursor or a large ligand, or was on Mo or a silicide. In all 26 whole reactions that were checked against tabulated enthalpies (of metal halides, carbonyls and RuO₄), all four methods put the way from the gaseous precursor to the film too far uphill, by a mean 1.6 to 1.9 eV a molecule (47% to 57% of the mean size). Their spread doesn't show this error, and how it's shared among the steps is unknown."], "members": [{"member": "NiAl(100)", "note": "On a rigid slab the saddle has no imaginary mode, so its lowest one is left out of the rates. ", "r²SCAN+rVV10": 1.2, "optB88-vdW": 0.94, "RPBE": 0.71}, {"member": "NiAl(110)", "note": "On the lowest proposed path DFT couldn't converge this step's saddle, so the barrier is only an estimate, which may be too high or too low. Further bonds part past its top. Ni(tmeda)Cl2* is taken as it lands from the gas, with no full bond from its Ni to the slab. A form with one may be much lower, and may be the one in which it lands on another face. ", "r²SCAN+rVV10": 0.31, "optB88-vdW": 0.24, "RPBE": 0.67}, {"member": "Ni₂Al₃(10-11)", "r²SCAN+rVV10": 1.19, "optB88-vdW": 0.79, "RPBE": 0.68}]}]}